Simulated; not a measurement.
{"formula": "CaMg(CO3)2", "space_group": "R-3", "property": "a first look at the mean thermal expansion and, from orthorhombic up, each axis's", "method": {"name": "quasi-harmonic phonons in a learned potential, starting from the crystal as relaxed in r²SCAN", "program": "the learned potential PET-OMat", "settings": {"potential": "PET-OMat"}, "run_in": "PET-OMat", "by_quantity": ["bulk modulus: PET-OMat, Reuss's bound at 300 K, on a structure that the potential relaxed and DFT didn't", "Grüneisen parameter: PET-OMat, quasi-harmonic to first order, on a structure that the potential relaxed and DFT didn't, at 300 K", "heat capacity: PET-OMat, quasi-harmonic to first order, at constant pressure, on a structure that the potential relaxed and DFT didn't, at 300 K", "linear thermal expansion: PET-OMat, quasi-harmonic to first order, on a structure that the potential relaxed and DFT didn't, at 300 K; a mean over directions"], "in_general": "The potential, not DFT, relaxes the crystal, whose phonons are calculated with it pulled and pushed. Grüneisen's relation gives the expansion, at the volume of 0 K. A potential's phonons can change erratically with strain. Which axis expands most is often wrong. The potential gives the forces and stresses. Our own scripts relax the crystal and take its compliance and force constants by finite differences, phonopy interpolates those, and the scripts sum over the modes.", "caveats": ["This first-order formula was chosen here over the full quasi-harmonic one because it matched measured expansions better, and this crystal may have been among those compared."]}, "caution": "Some of these results are doubtful; see the notes after them.", "structure": {"cell": {"a": 4.81, "c": 15.938}, "sites": [["Ca", "3a", 0, 0, 0], ["Mg", "3b", 0, 0, 0.5], ["C", "6c", 0, 0, 0.2427], ["O", "18f", 0.0344, 0.2827, 0.2437]], "relaxed_in": "r²SCAN", "starting_structure": "a measured one from the Crystallography Open Database"}, "values": {"mean_linear_thermal_expansion_at_300_K_by_a_learned_potential_in_10⁻⁶/K": 14.0, "mean_linear_thermal_expansion_from_300_to_1000_K_by_a_learned_potential_in_10⁻⁶/K": null, "mean_Grüneisen_parameter_at_300_K_by_a_learned_potential": 1.48, "thermal_pressure_coefficient_at_300_K_by_a_learned_potential_in_MPa/K": 3.49, "Reuss_bulk_modulus_at_300_K_by_a_learned_potential_in_GPa": "81.7 (and 85.0 at 0 K without vibrations)", "heat_capacity_at_constant_pressure_at_300_K_by_a_learned_potential_in_J/(K·mol_of_atoms)": 16.2, "thermal_expansion_along_a_at_300_K_by_a_learned_potential_in_10⁻⁶/K": 2.9, "thermal_expansion_along_b_at_300_K_by_a_learned_potential_in_10⁻⁶/K": 2.9, "thermal_expansion_along_c_at_300_K_by_a_learned_potential_in_10⁻⁶/K": 36.2}, "notes_on_the_results": {"notes": ["Thermal expansion, quasi-harmonic to first order, in the learned potential PET-OMat, which learned PBE. The potential itself relaxed the crystal, to 11.06 Å³ per atom, and every value here is for that structure, which DFT didn't relax. The phonons are on a dense mesh, with the crystal pulled and pushed a little. The axes are those of its cell in R-3, with a = 4.87 and c = 16.17 Å. The values along them are very unsure: the length of our pulls alone can part two equivalent directions by 10 × 10⁻⁶/K, as it did when hcp Zr was treated as orthorhombic. It leaves out electrons, spins, defects, melting and other changes of phase, and any anharmonicity beyond the modes' shift with strain.", "At 300 K the mean linear coefficient is 14.0 × 10⁻⁶/K: 2.9 across c and 36.2 along c. The mean coefficient is 6.4 at 100 K, 12.0 at 200 K, 15.0 at 400 K and 15.5 at 500 K. By 700 K its length along an axis has changed by over 1.7%, beyond which this first-order theory isn't trusted. At face value, and if the crystal stays solid, it gives an average of 15.8 from 300 to 1000 K, which isn't counted as a result. The modes and the stiffness are kept as at 0 K, so a real crystal's coefficient usually rises further when hot.", "At 300 K the coefficient is the mean Grüneisen parameter, 1.48, times the heat capacity, 2.36 J/(K cm³), over three times the bulk modulus, 83.0 GPa by Reuss's bound, all at the volume that zero-point motion gives at 0 K. The first two multiply to the thermal pressure coefficient, by which the pressure rises at fixed volume: 3.49 MPa/K.", "The lowest third of the modes, at 163 cm⁻¹ on average and with 63% of their kinetic energy on O, have a Grüneisen parameter of 1.33, and add 6.2 × 10⁻⁶/K to the mean coefficient. For the middle third (374 cm⁻¹, 63% on O) those are 1.99 and 7.5, and for the highest (1090 cm⁻¹, 54% on O) 0.23 and 0.2.", "If the cell were held, the thermal pressure would grow by 2.62 across c and 4.14 along c, in MPa/K. The compliances that turn that into strain, at the volume of 0 K, are S₁₁ + S₁₂ = 5.17, S₁₃ = −2.57 and S₃₃ = 12.0 per TPa.", "Zero-point motion changes the static crystal's volume by +1.20%, and warming to 300 K by a further +0.75%. That takes the bulk modulus from the static crystal's 85.0 GPa to 81.7. The heat capacity at 300 K is 15.9 J/(K·mol of atoms) at constant volume, and 16.2 at constant pressure."], "on_the_method": {"caveats": ["The phonons are on a dense mesh, with the crystal pulled and pushed a little. The axes are those of its cell in R-3, with a = 4.87 and c = 16.17 Å. The values along them are very unsure: the length of our pulls alone can part two equivalent directions by 10 × 10⁻⁶/K, as it did when hcp Zr was treated as orthorhombic. It leaves out electrons, spins, defects, melting and other changes of phase, and any anharmonicity beyond the modes' shift with strain."]}}, "run_times": {"this_calculation": ["The learned potential PET-OMat, relaxation (10 atoms): 8 s on 4 vCPUs (Intel Xeon).", "The learned potential PET-OMat, relaxation, and quasi-harmonic phonons in supercells (10-atom unit cell): 47 s on 4 vCPUs (Intel Xeon).", "Together these used 3.7 vCPU-minutes."]}}